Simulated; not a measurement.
{"formula": "Fe3Ni3Pt2", "space_group": "Pmmm", "property": "plasma frequency and Fermi velocity", "method": {"name": "r²SCAN", "program": "The DFT code and BoltzTraP2 26.3.1", "known_error": "In our tests on 28 metals, its plasma frequencies missed the measured ones by 13% in the median and were mostly too high, most of all in the magnets Fe and FeSn, at 1.7 and 2.6 times the measured."}, "notes": ["BoltzTraP2 interpolated the bands from 343 irreducible k-points. The sums over the Fermi surface are at 300 K, without spin–orbit coupling. The plasma frequency is Drude's, unscreened. All electrons are taken to have one mean free path λ, which isn't calculated. Correlations that make electrons heavier are left out.", "These are the figures of the magnetic order that is given, and can change much with that order.", "The remaining notes are on the crystal's structure and ground state.", "r²SCAN puts the magnetic metals Cr, Fe and Co too low in energy beside many of their compounds, so one that has been made can seem unstable, most of all where that element is among its competing phases.", "r²SCAN can give a metal moments that are too large, or that the real one lacks, and can choose the wrong order."], "structure": {"cell": {"a": 3.665, "b": 3.678, "c": 7.381}, "sites": [["Fe", "1a", 0, 0, 0], ["Fe", "1c", 0, 0, 0.5], ["Fe", "1f", 0.5, 0.5, 0], ["Ni", "1h", 0.5, 0.5, 0.5], ["Ni", "2s", 0.5, 0, 0.2553], ["Pt", "2r", 0, 0.5, 0.2527]], "relaxed_in": "r²SCAN", "starting_structure": "a calculated one from the Alexandria database"}, "values": {"plasma_frequency_eV": 5.76, "rms_fermi_velocity_1e5_m_per_s": 5.43, "resistivity_times_mean_free_path_1e-16_ohm_m2": 10.6, "lowest_plasma_frequency_eV": 5.53, "highest_plasma_frequency_eV": 5.88, "resistivity_times_mean_free_path_along_best_axis_1e-16_ohm_m2": 9.87, "resistivity_times_mean_free_path_along_worst_axis_1e-16_ohm_m2": 12.3, "spin_polarisation_of_current_percent": 59}, "ground_state": {"method": "r²SCAN", "program": "dft", "energy_above_hull_meV_per_atom": 2, "magnetic_order": "ferromagnetic"}, "notes_on_the_results": {"notes": ["The plasma frequency is 5.88 eV along a, 5.87 along b and 5.53 along c, with a root mean square of 5.76.", "The resistivity times λ is 9.87 × 10⁻¹⁶ Ω m² along a, 10.1 along b and 12.3 along c, with a harmonic mean of 10.6.", "The mean plasma frequency is 5.14 eV for the majority spin and 2.61 eV for the minority spin, which add in squares. In these sums the two spins have 0.15 and 0.38 states per eV and atom, with root-mean-square velocities of 9.07 and 2.91 × 10⁵ m/s. With one relaxation time, the current's spin polarisation is 59%, in favour of the majority spin."]}, "run_times": {"this_property": ["r²SCAN single point with band energies, 3 runs (8 atoms, 900 k-points, spin-polarised): from 25 s (bands at 343 k-points) to 35 s (bands at 320 k-points) on 16 vCPUs (AMD EPYC), summing to 90 s.", "BoltzTraP2, band interpolation and Boltzmann transport, 2 runs (8 atoms, 16 bands): 24 s (150 irreducible k-points) and 51 s (343 irreducible k-points) on 4 vCPUs (AMD EPYC).", "Together these used 29 vCPU-minutes."]}}